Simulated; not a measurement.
{"formula": "Ni4PtGa3", "space_group": "Pmma", "property": "electric field gradients and quadrupole couplings", "method": {"name": "r²SCAN", "program": "our DFT code", "known_error": "These runs use's own PAW data, which differ from the ground state's."}, "notes": ["The gradients are for atoms at rest. Vzz is the tensor's principal value of largest size. A coupling is the size of eQVzz/h, for the isotope's tabulated quadrupole moment Q (Stone, IAEA, INDC(NDS)-0833, 2021). A site's number counts its element's sites in the structure's order.", "Spin–orbit coupling is left out, which can move the gradients at and beside Pt. In our tests it moved some heavy elements' by next to nothing, and Bi's in Bi₂Se₃ by over half.", "We haven't compared a gradient at Pt with measurement, so the known error doesn't cover it."], "caution": "Some of these results are doubtful; see the notes after them.", "structure": {"cell": {"a": 8.386, "b": 5.398, "c": 4.333}, "sites": [["Ni", "4g", 0, 0.2624, 0], ["Ni", "4k", 0.25, 0.2587, 0.3649], ["Pt", "2c", 0, 0, 0.5], ["Ga", "2d", 0, 0.5, 0.5], ["Ga", "2e", 0.25, 0, 0.8805], ["Ga", "2f", 0.25, 0.5, 0.8913]], "relaxed_in": "r²SCAN", "starting_structure": "a calculated one from the Alexandria database"}, "values": {"sites": {"Ni1": {"Vzz_1e21_V_per_m2": 2.9, "asymmetry": 0.92, "isotope": "61Ni", "quadrupole_coupling_size_MHz": 11.4, "highest_NQR_line_MHz": 6.43}, "Ni2": {"Vzz_1e21_V_per_m2": 3.04, "asymmetry": 0.6, "isotope": "61Ni", "quadrupole_coupling_size_MHz": 11.9, "highest_NQR_line_MHz": 6.3}, "Pt": {"Vzz_1e21_V_per_m2": -6.15, "asymmetry": 0.12, "Vzz_axis": "at 44° to its shortest bond (to Ni)"}, "Ga1": {"Vzz_1e21_V_per_m2": 3.37, "asymmetry": 0.18, "isotope": "69Ga", "quadrupole_coupling_size_MHz": 13.9, "highest_NQR_line_MHz": 7.01}, "Ga2": {"Vzz_1e21_V_per_m2": 3.47, "asymmetry": 0.12, "isotope": "69Ga", "quadrupole_coupling_size_MHz": 14.4, "highest_NQR_line_MHz": 7.2}, "Ga3": {"Vzz_1e21_V_per_m2": 1.9, "asymmetry": 0.08, "isotope": "69Ga", "quadrupole_coupling_size_MHz": 7.86, "highest_NQR_line_MHz": 3.93}}}, "ground_state": {"method": "r²SCAN", "program": "our DFT code", "energy_above_hull_meV_per_atom": 88, "magnetic_order": "none"}, "notes_on_the_results": {"notes": ["Among the atoms of Pt, Vzz lies along 2 different directions.", "By Löwdin's projections in our DFT code, Pt's d orbitals hold 9.07 electrons, and dxy + dx²−y² − (dxz + dyz)/2 − dz² is −0.06, with z along the axis of Vzz. These counts move charge from anions to cations, so they compare only between sites with like neighbours, and to about 0.03 electron. A positive imbalance makes Vzz more positive, but uneven p orbitals, which aren't counted, often outweigh it.", "The gradient at Pt is what is left of large parts that cancel.", "The gradient at Ni1 and Ni2 is less sure than the known error says. In our repeats of gradients over 0.3 × 10²¹ V/m² that passed our other checks, our DFT code's and VASP's sizes differed by over a quarter at 17 of 48 sites of Ni, against 4% of the sites of most other elements.", "At Ni1, Ni2, Ga1, Ga2 and Ga3, a coarser mesh of k-points may change the gradient by up to a quarter, or by 0.04 × 10²¹ V/m² where it is small.", "Where the asymmetry is near 1, Vzz's sign and axis say little."]}, "run_times": {"this_property": ["Our DFT code, r²SCAN single point with electric field gradients (16 atoms, 972 k-points): 2.8 min on 4 vCPUs (Intel Xeon).", "Our DFT code, r²SCAN single point with electric field gradients on a coarser k-mesh as a check (16 atoms, 448 k-points): 64 s on 4 vCPUs (Intel Xeon).", "Our DFT code, r²SCAN single point (16 atoms, 448 k-points): 36 s on 16 vCPUs (Intel Xeon).", "Together these used 25 vCPU-minutes."]}}